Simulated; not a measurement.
{"formula": "BaCuSF", "space_group": "P4/nmm", "property": "point defect", "of": {"defect": "La on Ba's site"}, "method": {"name": "HSE06 supercell at one k-point, with the atoms held where r²SCAN left them after a search in PBEsol, and corrected for its size", "program": "VASP 6.6.1, with our DFT code for the band gap and the permittivities, and pydefect 0.10.1 for the correction", "known_error": "Twenty donors' levels were 0.13 eV from measured ones on average, but the eight deeper than 0.1 eV were 0.3 off and the worst 1.2."}, "notes": ["Charges from +1 to −1 were calculated, in a supercell of 64 atoms whose images lie 11.6 Å apart. There, at one mean-value k-point, away from Γ, VASP relaxed nine defect structures with PBEsol, and then, with r²SCAN, the best at each charge that the defect held. A relaxation stops, often at its first step in the second functional, once it is predicted to gain under 4 meV more in the first or 8 meV in the second, and that gain is counted. One that runs out of steps may have up to 50 meV left. The size correction (after Kumagai and Oba) uses a static permittivity of 12.2 to 14.0 by axis.", "Only the nearest neighbours are listed, so longer bonds may be left out.", "The remaining notes are on the crystal's structure and ground state.", "r²SCAN puts Cu's and Ag's filled d levels too high, so such a compound's gap is typically 0.6 to 1.1 eV too narrow, and can close."], "caution": "Some of these results are doubtful; see the notes after them.", "values": {"host_band_gap_eV": 2.76, "stable_charges": null, "transition_levels": [{"charges": "+1/0", "above_valence_band_eV": null, "below_conduction_band_eV": null}]}, "structure": {"origin_choice": 2, "cell": {"a": 4.092, "c": 9.071}, "sites": [["Ba", "2c", 0.25, 0.25, 0.3209], ["Cu", "2a", 0.75, 0.25, 0], ["S", "2c", 0.25, 0.25, 0.8568], ["F", "2b", 0.75, 0.25, 0.5]], "relaxed_in": "r²SCAN", "starting_structure": "a calculated one from the Materials Project"}, "ground_state": {"method": "r²SCAN", "program": "our DFT code", "energy_above_hull_meV_per_atom": 0, "magnetic_order": "none"}, "notes_on_the_results": {"notes": ["VASP then ran HSE06 on three of the defect's structures and on the perfect cell, with the atoms held. Those are the states that were stable in r²SCAN or might become so, with any other spin that lay lowest in PBEsol but that neither of the two could hold, and the hybrid hasn't tested any other charge. The valence-band top is the perfect cell's highest level, moved by r²SCAN's step from its k-point to the true top, and the gap of 2.8 eV is HSE06's by our DFT code.", "The study in r²SCAN has these doubts. At a charge of 0 the electron settles on La, whose empty 4f levels r²SCAN puts too low, so that charge's energy and levels aren't settled. The hybrid ran only on its structures, so a level beside a charge of 0 isn't settled here either.", "As the Fermi level rises through the gap, the defect's charge seems to go from +1 to 0. (+1/0) isn't settled: at a charge of 0, the study in r²SCAN, with self-interaction taken out, traps its electron, and the hybrid binds it less than that study does, and by under 0.6 eV if at all, on a structure from that study. It isn't known whether the defect can turn negative.", "Counting from the valence-band top, the study from r²SCAN's energies, in the same gap, has (+1/0) at 2.26 eV. That study's energy at a charge of 0 isn't plain r²SCAN's, whose self-interaction tends to spread a carrier. The trapped electron's energy is taken from its orbital, as calculated in the same structure without that carrier. Not all of that study's levels are settled.", "At a charge of +1, it has 4 F at 2.41 Å and 4 S at 3.21 Å, where Ba had 4 F at 2.61 Å and 4 S at 3.31 Å.", "With self-interaction taken out, the study in r²SCAN traps an electron 0.50 eV from the conduction-band bottom, at a charge of 0. Methods can differ by half an eV or more on such a carrier, even on one structure.", "Where La has a partly filled d or f shell, its levels are less sure, since its structures and spins come from semilocal functionals, and a hybrid too can misplace such a shell. At a charge of −1 the extra electrons spread widely from each of the search's usual starting structures that settled in PBEsol, whose conduction band lies too low. So three distorted starting structures were relaxed again at a k-point where that band lies 0.44 eV higher. None gave a settled structure with those electrons localised in the gap. A DX centre isn't ruled out.", "These further numbers aren't settled. A state at a charge of 0 isn't counted, since a carrier is bound less than in r²SCAN with its self-interaction taken out. If it is counted, then by HSE06's own states, at +1 and 0, (+1/0) lies 0.07 eV below the conduction-band bottom. The energy of so spread an electron depends on the cell. At its one k-point, the perfect crystal's lowest empty level lies 0.35 eV above the conduction-band bottom, and the electron gains up to 0.11 eV by exchange with itself.", "No starting structure put a second electron into the first one's distortion, so a state with two may lie lower than any here, which would deepen its level or add one.", "HSE06 often makes so wide a gap too narrow, by a few tenths of an eV or, in the widest, by over 2 eV, so levels may lie further from one edge or both than is given, and one just inside the true gap may be missed."]}, "run_times": {"this_property": ["Our DFT code, r²SCAN single point (8 atoms, 64 k-points): 16 s on 4 vCPUs (AMD EPYC 7R43).", "Our DFT code, HSE06 single point (8 atoms, 64 k-points): 10 s on 16 vCPUs (AMD EPYC).", "Our DFT code, r²SCAN single point with band energies (8 atoms, 128 k-points, bands at 4 k-points): 4 s on 4 vCPUs (AMD EPYC 9R45).", "Our DFT code, r²SCAN DFPT Γ-point phonons, permittivity and Born charges with their ground state (8 atoms, 100 k-points, further k-points of its own for the field's response): 63 s on 4 vCPUs (Intel Xeon 6975P-C).", "pydefect, finite-size charge corrections, 15 runs: 2 to 5 s each on 4 vCPUs (AMD EPYC), summing to 46 s.", "Its runs, timed or not, include those on the perfect crystal, and the semilocal search for the defect's structures."]}}